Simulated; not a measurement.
{"formula": "Zr8O3N", "space_group": "C2/m", "property": "optical response and colour of a metal", "method": {"name": "r²SCAN", "program": "dft", "known_error": "In our tests on 21 metals, its reflectance near 633 nm missed the measured one by 4 percentage points in the median, but by 19 to 28 in copper, TiN and AuAl₂, and in an earlier test by 38 in VN."}, "notes": ["The spectrum is that of independent particles, without local fields or spin–orbit coupling. The free electrons' damping isn't calculated, but taken as 0.1 eV. The transitions between bands are smeared by 0.1 eV, and their lifetimes, which would smooth peaks and dips, are left out.", "A reflectance is a flat surface's at normal incidence, and the colour is that of its mirror reflection in daylight. They and ε are means over polarisations. The film is free-standing and has that mean ε, and the sunlight is AM1.5G. The sphere is far smaller than the wavelength, and a value for a range is a mean over photon energy.", "The lowest plasmon is taken as the first energy at which ε₁ rises through zero with an ε₂ under 2, or under 5 if that zero is sharp. The strongest peak of energy loss can lie far higher. Over 8 eV ε₁ often grazes zero, so the plasmon can be many eV wide, and another zero could have counted. Its energy hasn't been tested against measurement."], "values": {"unscreened_plasma_energy_of_free_electrons_eV": 2.95, "least_unscreened_plasma_energy_over_polarisations_eV": 2.55, "polarisation_of_plasmon_and_onset": "in the direction in which the crystal conducts best", "lowest_plasmon_eV": 15.72, "interband_onset_eV": null, "reflectance_percent": {"450 nm": 46, "550 nm": 50, "633 nm": 52, "650 nm": 53}, "permittivity_at_633_nm": {"ε1": 1.5, "ε2": 17}, "interband_ε2": {"0.5 eV": 47, "0.75 eV": 31, "1 eV": 25, "1.25 eV": 26, "1.5 eV": 25, "2 eV": 17, "3 eV": 12, "5 eV": 8.0}, "colour_CIELAB": {"L*": 76, "a*": 0, "b*": 5, "C*": 5}, "sunlight_absorbed_by_an_opaque_piece_percent": 47, "daylight_through_a_10_nm_film_percent": 29, "width_of_hyperbolic_range_eV": 0.0, "absorption_of_a_small_sphere_in_water_um2_per_um3": {"400 to 700 nm": 17, "700 to 1350 nm": 4.9}, "mean_interband_ε2_from_800_to_2500_nm": 29}, "structure": {"cell": {"a": 10.375, "b": 6.577, "c": 7.695, "beta": 132.32}, "sites": [["Zr", "4i", 0.2101, 0, 0.672], ["Zr", "4i", 0.2961, 0, 0.3331], ["Zr", "8j", 0.043, 0.2539, 0.8349], ["O", "2a", 0, 0, 0], ["O", "4f", 0.25, 0.25, 0.5], ["N", "2b", 0, 0.5, 0]], "relaxed_in": "r²SCAN", "starting_structure": "a calculated one from the Alexandria database"}, "ground_state": {"method": "r²SCAN", "program": "dft", "energy_above_hull_meV_per_atom": 56, "magnetic_order": "none"}, "notes_on_the_results": {"notes": ["The free electrons' plasma energy is 2.95 eV (3.6 along a, 2.6 perpendicular to the ab plane and 2.6 along b). The plasmon is given for light polarised in the direction in which the crystal conducts best. That polarisation's ε₁ first rises through zero at 3.13 eV, but with an ε₂ of 7.8 that is too damped to count as a plasmon. The lowest zero that is sharp, or has little loss, is the plasmon at 15.72 eV.", "For light polarised in the direction in which the crystal conducts best, the ε₂ of the transitions between bands is already over 1 at 0.3 eV, the lowest energy that is looked at, so no onset is given. A clear window, in which it stays under 1 just above the plasmon, is looked for only where the plasmon lies under 5 eV.", "At 633 nm, by axis, ε is −8.6 + 16i along a, 6.3 + 18i perpendicular to the ab plane and 6.7 + 17i along b. Depending on the polarisation, the reflectance runs from 47 to 63%, a contrast of 16 points.", "The absorption of a small sphere of it in water has no strong, clear peak between 0.5 and 5 eV, but rises to 59 μm² per μm³ by 5 eV. The sphere's plasmon needs ε₁ near −3.5 and a small ε₂.", "From 0.59 eV to 3.13 eV, ε₁ is negative for one polarisation and positive for another, and that is the widest of several such stretches. But to count as hyperbolic it has to be larger in size than ε₂ in both, and no such range is 0.05 eV wide. Within that stretch it comes nearest at 1.72 eV, where ε is −13 + 23i along a and 7.2 + 18i along b."]}, "run_times": {"this_property": ["r²SCAN single point with independent-particle optics (12 atoms, 7×7×7 k-mesh, 99 empty bands): 37 min on 16 vCPUs (AMD EPYC)."]}}